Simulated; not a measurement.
{"formula": "Ti2FePtSb2", "space_group": "I-42d", "property": "Raman spectrum", "method": {"name": "harmonic modes at Γ, from force constants, Born charges and Raman tensors by perturbation theory in r²SCAN, with Placzek's formula for a powder's areas at 532 nm and 300 K, off resonance", "program": "The DFT code, with our own scripts for the modes, their symmetries and their areas", "known_error": "In our tests on 40 insulators, half of 110 measured Raman lines were met within 1.4%, and nine in ten within 7%; the line of largest area was the one that is measured strongest in 8 of 10 crystals (whose spectra we took from memory), and no efficiency was set against a measured one."}, "notes": ["Strongest means of largest area. Widths aren't calculated, and a narrow line may stand taller.", "Only a few kinds of bond are examined in naming a mode's motion, so it may also stretch others.", "Stability away from Γ wasn't calculated.", "The values leave out spin–orbit coupling."], "caution": "Some of these results are doubtful; see the notes after them.", "structure": {"cell": {"a": 6.056, "c": 11.966}, "sites": [["Ti", "8d", 0.2374, 0.25, 0.125], ["Fe", "4a", 0, 0, 0], ["Pt", "4b", 0, 0, 0.5], ["Sb", "8d", 0.769, 0.25, 0.125]], "relaxed_in": "r²SCAN", "starting_structure": "a calculated one from the Open Quantum Materials Database"}, "values": {"lines_allowed_by_symmetry": 20, "strongest_line_cm-1": 201, "strongest_line_percent_of_area": 15, "strongest_line_efficiency_1e-9_per_cm_per_sr": 2800, "total_efficiency_1e-9_per_cm_per_sr": 18000, "lines": [{"frequency_cm-1": 100, "symmetry": "E", "area_percent_of_strongest": "<1", "kinetic_energy_and_motion": "Pt 50%, Sb 39%"}, {"frequency_cm-1": 105, "symmetry": "B2", "area_percent_of_strongest": 96, "kinetic_energy_and_motion": "Sb 57%, Pt 19%"}, {"frequency_cm-1": 106, "symmetry": "B1", "area_percent_of_strongest": 22, "kinetic_energy_and_motion": "Pt 54%, Sb 37%"}, {"frequency_cm-1": 132, "symmetry": "A1", "area_percent_of_strongest": 64, "kinetic_energy_and_motion": "Sb 77%, Ti 23%"}, {"frequency_cm-1": 132, "symmetry": "E", "area_percent_of_strongest": 16, "kinetic_energy_and_motion": "Sb 59%, Pt 27%"}, {"frequency_cm-1": 152, "symmetry": "E", "area_percent_of_strongest": 2, "kinetic_energy_and_motion": "Pt 55%, Sb 27%; stretches Pt–Sb"}, {"frequency_cm-1": 155, "symmetry": "B1", "area_percent_of_strongest": 20, "kinetic_energy_and_motion": "Pt 42%, Sb 38%, Ti 20%; stretches Pt–Sb"}, {"frequency_cm-1": 157, "symmetry": "B2", "area_percent_of_strongest": 60, "kinetic_energy_and_motion": "Pt 43%, Ti 29%, Sb 27%; stretches Pt–Sb"}, {"frequency_cm-1": 185, "symmetry": "E", "area_percent_of_strongest": 39, "kinetic_energy_and_motion": "Sb 63%, Pt 30%; stretches Pt–Sb"}, {"frequency_cm-1": 201, "symmetry": "E", "area_percent_of_strongest": 100, "kinetic_energy_and_motion": "Ti 66%, Fe 17%, Sb 16%"}, {"frequency_cm-1": 220, "symmetry": "B2", "area_percent_of_strongest": 64, "kinetic_energy_and_motion": "Ti 62%, Sb 37%"}, {"frequency_cm-1": 228, "symmetry": "E", "area_percent_of_strongest": 68, "kinetic_energy_and_motion": "Ti 44%, Sb 28%, Fe 28%; stretches Fe–Sb"}, {"frequency_cm-1": 243, "symmetry": "B2", "area_percent_of_strongest": 3, "kinetic_energy_and_motion": "Fe 59%, Sb 32%; stretches Fe–Sb"}, {"frequency_cm-1": 262, "symmetry": "E", "area_percent_of_strongest": "<1", "kinetic_energy_and_motion": "Fe 67%, Ti 25%; stretches Fe–Sb"}, {"frequency_cm-1": 265, "symmetry": "B1", "area_percent_of_strongest": 3, "kinetic_energy_and_motion": "Ti 50%, Fe 41%"}, {"frequency_cm-1": 267, "symmetry": "B2", "area_percent_of_strongest": 19, "kinetic_energy_and_motion": "Ti 74%, Fe 16%"}, {"frequency_cm-1": 268, "symmetry": "E", "area_percent_of_strongest": 27, "kinetic_energy_and_motion": "Ti 68%, Sb 17%"}, {"frequency_cm-1": 273, "symmetry": "B1", "area_percent_of_strongest": 2, "kinetic_energy_and_motion": "Fe 54%, Ti 27%, Sb 20%; stretches Fe–Sb"}, {"frequency_cm-1": 282, "symmetry": "E", "area_percent_of_strongest": 31, "kinetic_energy_and_motion": "Ti 52%, Fe 44%; stretches Fe–Sb"}, {"frequency_cm-1": 289, "symmetry": "A1", "area_percent_of_strongest": 30, "kinetic_energy_and_motion": "Ti 77%, Sb 23%"}], "optical_modes_by_where_symmetry_allows_them": {"Raman": "2A1 + 4B1", "Raman and infrared": "5B2 + 9E", "neither Raman nor infrared": "4A2"}, "mean_electronic_permittivity": 19.27}, "ground_state": {"method": "r²SCAN", "program": "dft", "energy_above_hull_meV_per_atom": 0, "magnetic_order": "none"}, "notes_on_the_results": {"notes": ["The line at 105 cm⁻¹ is 96% as strong as the strongest, so a small error could make them change places.", "With a least direct gap of only 1.05 eV in r²SCAN, the Raman strengths are rough, and in our test a gap of 1.2 eV gave ZnO the wrong strongest line. They grow fast as a gap narrows, so any error in the gap shows in them, and a laser of 2.33 eV that is near the real gap, or above it, gives other strengths, by resonance.", "Polar modes are given at their transverse frequencies, with only the Raman area that is scattered within about 15 cm⁻¹ of those. Their longitudinal and oblique waves scatter at other frequencies, up to 326 cm⁻¹, and are left out of the lines, the total and the shares.", "The remaining notes are on the crystal's structure and ground state.", "Without spin–orbit coupling, a narrow gap in r²SCAN of a compound of Sb, Te, Hg or Tl can be too wide as well as too narrow."]}, "run_times": {"this_property": ["r²SCAN DFPT Γ-point phonons, permittivity and Born charges with their ground state (12 atoms, 5×5×5 k-mesh, further k-points of its own for the field's response): 55 s on 16 vCPUs (AMD EPYC).", "r²SCAN DFPT Raman tensors and χ⁽²⁾ with their ground state (12 atoms, 4×4×4 k-mesh, 6×6×6 k-mesh for the density and further k-points of its own for the field's response): 85 s on 16 vCPUs (AMD EPYC).", "Together these used 37 vCPU-minutes."]}}